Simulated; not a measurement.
{"formula": "C2H10Cl2N2Pt", "space_group": "P4/mnc", "property": "band gap", "method": {"name": "HSE06, without phonons or spin–orbit coupling, but for the values that name the coupling", "program": "dft", "known_error": ""}, "notes": ["The change that spin–orbit coupling makes to the gap is from HSE06 made self-consistent with it."], "values": {"band_gap_eV": 1.89, "gap_type": "direct", "valence_top_at": "Γ", "conduction_bottom_at": "Γ", "least_direct_gap_eV": 1.89, "band_gap_with_spin_orbit_eV": 1.88, "least_direct_gap_with_spin_orbit_eV": 1.88}, "structure": {"cell": {"a": 10.242, "c": 6.331}, "sites": [["N", "8h", 0.1059, 0.1722, 0], ["H", "8h", 0.1197, 0.3777, 0], ["H", "16i", 0.016, 0.6865, 0.1411], ["H", "16i", 0.165, 0.1673, 0.1298], ["Pt", "2a", 0, 0, 0], ["Pt", "2b", 0, 0, 0.5], ["C", "8h", 0.0437, 0.3027, 0], ["Cl", "8h", 0.2991, 0.6054, 0]], "relaxed_in": "r²SCAN+rVV10", "starting_structure": "a measured one from the Crystallography Open Database"}, "ground_state": {"method": "r²SCAN+rVV10", "program": "dft", "energy_above_hull_meV_per_atom": 146, "band_gap_eV": 0.76, "band_gap_with_spin_orbit_eV": 0.73, "magnetic_order": "none"}, "run_times": {"this_property": ["HSE06 single point with band energies (68 atoms, 45 k-points, bands at 5 k-points): 68 s on 32 vCPUs (AMD EPYC).", "HSE06 single point (68 atoms, 8 k-points): 11 s on 16 vCPUs (AMD EPYC).", "HSE06+SOC single point (68 atoms, 8 k-points): 2.4 min on 32 vCPUs (Intel Xeon).", "Together these used 1.9 vCPU-hours."]}}